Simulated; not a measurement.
{"property": "how strain changes a hop's barrier", "host": "zircon-type HfSiO4", "formula": "HfSiO4", "defect": "an interstitial Sb", "symbol": "Sb_i", "method": "Plane-wave PAW DFT, in a supercell of 180 sites with one k-point away from Γ, Gaussian smearing of 0.01 eV and no symmetry, at 0 K and without vibrations, dispersion or spin–orbit coupling. The starts are the lowest form and the highest saddle of the lowest path for long-range travel that a search with elastic bands had found in r²SCAN, without strain and with an older build. r²SCAN relaxed the atoms to 0.005 eV/Å without strain, and to 0.01 at each strain of the series. The saddle, to twice those forces, came from a minimum-mode search that tested its curvature and order once but not its ends, and was mostly followed by relaxations across that mode and our own Newton steps along it. HSE06 and PBEsol each moved the atoms again, without strain. Each method has its own lattice and elastic constants, and its cutoff's middle is 570 eV in r²SCAN, 510 eV in HSE06 and 510 eV in PBEsol. Each relaxed cell was searched for lower electronic states. A strained one starts from the unstrained structure and magnetic order, so another form may come lower under strain. Dipoles come from the stress less the perfect supercell's, averaged over the defect's own symmetry. Charged formation energies have Kumagai and Oba's correction, with r²SCAN's static permittivity and its slope in the strain. Their dipoles take the band edge's own slope, in place of the program's estimated offset. A barrier is a plain difference of energies.", "known_error": "This kind missed its check against measurements. The main methods missed five measured migration volumes, all small, by 93% of their mean size on average. Only one was in a host with a gap, germanium, where r²SCAN has the right sign but over twice the size. No saddle's anisotropy was checked. A migration volume can depend on the supercell's size, mostly in oxides and Ge. In r²SCAN a larger supercell changed 13 of 77 migration volumes by over 10% and 0.5 Å³, with a median of 19% among those. Ten of them were among the 32 in oxides, and two among the five in Ge.", "definitions": "Strain and stress are positive in tension. The conventional cell's a lies along x and its b in the plane of x and y, and tensors are listed as xx, yy, zz, yz, xz and xy. The elastic dipole is minus the formation energy's slope in the strain, with the atoms' chemical potentials fixed. The relaxation volume is that energy's slope in the pressure, where 1 Å³ is 6.24 meV/GPa. It's the crystal's change of volume at a fixed number of sites. An atom's listed neighbours are only its nearest, and may leave out bonds that are over about a tenth longer. A charged defect's values depend on where its electrons go, and have the Fermi level tied to the valence band's top unless they name the conduction band. Where a strain splits either edge, dipoles and slopes take its mean. The barrier is the saddle's energy over the lowest form's, which needn't lie beside it, and leaves out the defect's formation. The migration dipole is the saddle's less the mean over the lowest form's orientations, and a positive migration volume means that pressure raises the barrier. Under biaxial strain the crystal is a film on the named plane with a free face, and under uniaxial stress a bar along the named direction with free sides, both by linear elasticity. Slopes are for the printed orientation under each equivalent plane or direction. The series takes at each sign the one that lowers the energy most, as if the defect could turn, and does so for the form and the saddle separately, so it gives the easiest copy of this hop, which needn't be enough for long-range travel. The barrier's slopes hold only while a strain splits the lowest form's orientations by less than kT.", "notes": ["The search for this path had a lower r²SCAN barrier in a larger supercell, so the barrier here, and any rate from it, probably depends on the cell's size.", "Another form lay within 0.15 eV of the lowest, and could fall below it under strain.", "Another path's top lay within 0.15 eV of this saddle, and could come lower under strain.", "This charge needn't be the stable one at a given Fermi level.", "Without strain, one such path runs only along one line, or any equivalent one, and the search found none as low that spreads further.", "At a biaxial strain of -2% in r²SCAN, the saddle may have changed its form, as an atom moved 0.44 Å."], "host_crystal": {"space_group": "I4_1/amd", "a_b_c_Å": {"r²SCAN": [6.581, 6.581, 5.971], "HSE06": [6.591, 6.591, 5.958], "PBEsol": [6.582, 6.582, 5.965]}, "volume_per_atom_Å3": {"r²SCAN": 10.78, "HSE06": 10.78, "PBEsol": 10.77}, "bulk_modulus_GPa": {"r²SCAN": 235, "HSE06": 231, "PBEsol": 226}, "elastic_constants_in_r²SCAN_GPa": {"C11": 448, "C12": 69, "C13": 156, "C33": 501, "C44": 117, "C66": 53}, "band_gap_eV": {"r²SCAN": 5.99, "HSE06": 7.24, "PBEsol": 5.37}, "gap_under_pressure_meV_per_GPa": {"r²SCAN": 24.8, "HSE06": 24.6, "PBEsol": 22.8}}, "lowest_form": {"charge": -1, "net_spin_μB": 0, "structure_in_r²SCAN": {"point_group_within_0.1_Å": "1", "in_words": "One Sb has 1 O at 1.99 Å, 1 Si at 2.27 Å, 1 Hf at 2.57 Å and 1 Hf at 2.74 Å, and lies 0.30 Å from a site of O, which in the perfect crystal has 3 neighbours at a mean 2.00 Å. One O lies between the sites, with 1 Si at 1.79 Å, 1 Sb at 1.99 Å, 1 O at 2.13 Å and 1 Hf at 2.26 Å. One O has 1 Si at 1.71 Å and 2 Hf at 2.23 Å, and lies 0.92 Å from a site of O, which in the perfect crystal has 3 neighbours at a mean 2.00 Å. The host's other largest moves are Si by 0.71 Å, O by 0.55 Å, O by 0.51 Å and Hf by 0.49 Å.", "nearest_atoms_Å": ["Sb 2.02 -0.09 -0.28", "O 0.05 -0.02 0.03", "O -2.06 0.12 0.25", "Si -1.11 1.03 -0.84", "Hf -1.21 1.22 1.98", "Hf -1.12 -1.89 0.52", "Si 2.18 1.87 0.86", "Hf 2.17 -2.53 -1.07", "O 0.93 1.73 1.86", "Hf 2.09 1.33 -2.61", "O 3.42 1.69 1.84"]}, "Bader_charges_and_volumes_in_r²SCAN": "Sb -0.24 e and 22.1 Å³; O -1.41 e and 10.8 Å³; O -1.45 e and 10.9 Å³; the perfect host's Hf +2.81 e and 9.4 Å³; the perfect host's O -1.53 e and 13.1 Å³; the perfect host's Si +3.32 e and 2.8 Å³", "elastic_dipole_eV": {"r²SCAN": [12.8, 52.4, 39.6, 8.5, 0.6, -0.5], "HSE06": [12.4, 52.0, 39.9, 8.6, 0.5, -0.5], "PBEsol": [10.1, 46.5, 33.4, 7.9, 1.3, 0.2]}, "relaxation_volume_Å3": {"r²SCAN": 23.3, "HSE06": 23.5, "PBEsol": 20.9}, "relaxation_volume_with_the_Fermi_level_at_the_conduction_band_Å3": {"r²SCAN": 19.4, "HSE06": 19.5, "PBEsol": 17.2}}, "saddle": {"charge": -1, "net_spin_μB": 0, "structure_in_r²SCAN": {"point_group_within_0.1_Å": "2", "in_words": "One Sb lies between the sites, with 2 O at 2.24 Å, 1 Si at 2.53 Å, 1 Hf at 2.59 Å, 1 O at 2.68 Å and 2 Hf at 2.81 to 2.82 Å. The host's other largest moves are O by 0.65 Å, O by 0.65 Å, O by 0.52 Å and O by 0.52 Å.", "nearest_atoms_Å": ["Sb 0.00 0.00 0.00", "O -2.08 0.63 -0.53", "O 0.63 -2.07 0.56", "Si 1.78 1.79 0.02", "Hf -1.83 -1.83 0.01", "O 2.30 0.68 -1.18", "O 0.67 2.30 1.22", "Hf 1.72 -1.64 -1.50", "Hf -1.63 1.72 1.53"]}, "Bader_charges_and_volumes_in_r²SCAN": "Sb +0.02 e and 20.3 Å³", "elastic_dipole_eV": {"r²SCAN": [35.9, 35.9, 29.0, 0.2, -0.2, 3.9], "HSE06": [36.5, 36.5, 29.1, 0.3, -0.3, 3.6], "PBEsol": [31.9, 31.9, 25.9, 0.2, -0.2, 3.9]}, "relaxation_volume_Å3": {"r²SCAN": 23.4, "HSE06": 24.2, "PBEsol": 21.6}, "relaxation_volume_with_the_Fermi_level_at_the_conduction_band_Å3": {"r²SCAN": 19.4, "HSE06": 20.2, "PBEsol": 17.9}}, "hop": {"largest_moves_between_its_ends": "Sb by (0.3, -0.3, 1.5) Å, O by (-0.2, 0.3, -0.8) Å and O by (-0.3, 0.2, -0.8) Å", "barrier_eV": {"r²SCAN": 0.6, "HSE06": 0.63, "PBEsol": 0.49}, "migration_dipole_eV": {"r²SCAN": [3.3, 3.3, -10.5, 0.2, -0.2, 3.9], "HSE06": [4.3, 4.3, -10.7, 0.3, -0.3, 3.6], "PBEsol": [3.6, 3.6, -7.5, 0.2, -0.2, 3.9]}, "migration_volume_Å3": {"r²SCAN": 0.1, "HSE06": 0.7, "PBEsol": 0.7}, "slopes_of_the_barrier": {"meV_per_%_of_biaxial_strain": {"(0 0 1)": {"r²SCAN": -131, "HSE06": -152, "PBEsol": -118}}, "meV_per_%_of_strain_under_uniaxial_stress": {"[1 0 0], [0 1 0]": {"r²SCAN": -62, "HSE06": -72, "PBEsol": -56}}}, "classical_rates_with_an_assumed_prefactor_of_1e13_per_s": {"at_400_°C": {"log10_of_hops_per_s": {"r²SCAN": 8.5, "HSE06": 8.3, "PBEsol": 9.3}, "factor_at_1_GPa_of_pressure": {"r²SCAN": 0.99, "HSE06": 0.93, "PBEsol": 0.92}, "range_of_the_methods_in_decades": 1.0}}}, "agreement_of_the_methods": "Each of the defect's volumes and slopes has 3 methods. Of the 7 that aren't close to zero, they agree on every sign, and their range is a median 12% of the largest size.", "series_in_r²SCAN": {"hydrostatic_pressure": {"volume_change_%": [-1.5, 0.0, 1.5], "pressure_GPa": [3.67, 0.0, -3.39], "lowest_form": {"mean_distance_from_Sb_to_its_1_nearest_O_Å": [1.993, 1.992, 1.992]}, "saddle": {"mean_distance_from_Sb_to_its_2_nearest_O_Å": [2.247, 2.238, 2.231]}, "barrier_eV": [0.598, 0.598, 0.593]}, "biaxial_strain_on_(0 0 1)": {"strain_%": [-2.0, -1.0, 0.0, 1.0, 2.0], "stress_GPa": [-9.27, -4.41, 0.0, 3.98, 7.53], "volume_change_per_unit_strain": 1.38, "lowest_form": {"mean_distance_from_Sb_to_its_1_nearest_O_Å": [1.995, 1.993, 1.992, 1.992, 1.992]}, "saddle": {"mean_distance_from_Sb_to_its_2_nearest_O_Å": [2.287, 2.253, 2.238, 2.23, 2.223]}, "barrier_eV": [0.734, 0.706, 0.598, 0.444, 0.223]}, "uniaxial_stress_along_[1 0 0]_unless_another_is_named": {"strain_%": [-1.0, 0.0, 1.0], "stress_GPa": [-4.13, 0.0, 3.83], "volume_change_per_unit_strain": 0.65, "lowest_form": {"direction": ["[1 0 0]", null, "[0 1 0]"], "mean_distance_from_Sb_to_its_1_nearest_O_Å": [1.995, 1.992, 1.995]}, "saddle": {"mean_distance_from_Sb_to_its_2_nearest_O_Å": [2.246, 2.238, 2.234]}, "barrier_eV": [0.858, 0.598, 0.73]}}, "run_times": ["r²SCAN relaxation and search for lower states of the perfect supercell, in the DFT code (180 atoms): 201 s on 16 vCPUs (AMD EPYC).", "r²SCAN relaxation and search for lower states, in the DFT code (181 atoms): 368 s on 16 vCPUs (AMD EPYC 9755).", "r²SCAN relaxations and searches for lower states under strain of the perfect supercell, in the DFT code, 4 runs (180 atoms): 239 to 641 s each on 16 vCPUs (AMD EPYC).", "r²SCAN relaxations and searches for lower states under strain, in the DFT code (181 atoms): 2,399 s on 16 vCPUs (AMD EPYC 9755).", "r²SCAN saddle search and search for lower states, in the DFT code (181 atoms): 1,792 s on 16 vCPUs (AMD EPYC 9755).", "r²SCAN saddle searches and searches for lower states under strain, in the DFT code (181 atoms): 6,585 s on 16 vCPUs (AMD EPYC 9755).", "HSE06 relaxation and search for lower states of the perfect supercell, in the DFT code (180 atoms): 38 s on one H200.", "HSE06 relaxation and search for lower states, in the DFT code (181 atoms): 45 s on one H100.", "HSE06 saddle search and search for lower states, in the DFT code (181 atoms): 48 s on one H100.", "PBEsol relaxation and search for lower states of the perfect supercell, in the DFT code (180 atoms): 111 s on 8 vCPUs (AMD EPYC).", "PBEsol relaxation and search for lower states, in the DFT code (181 atoms): 237 s on 8 vCPUs (AMD EPYC 9755).", "PBEsol saddle search and search for lower states, in the DFT code (181 atoms): 244 s on 8 vCPUs (AMD EPYC 9755)."]}